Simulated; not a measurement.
{"step": "CH3NHCH* → CH3NHC* + H*", "face": "δ-Ni₂Si(100)", "about": "Part of a network of reactions for the thermal atomic layer deposition of Ni2Si on itself. The slab was cut from the crystal at rev-vdW-DF2's lattice (a = 5.016, b = 3.715, c = 7.040 Å), and is 6.9 Å thick, with its lowest 44% of atoms held and Ni outermost. In rev-vdW-DF2 it had the lowest surface energy, by only 1 to 3%, of 57 endings of 9 low-index faces that aren't polar, each in its smallest cell, at chemical potentials midway between those of the film's equilibria with its two neighbouring solids. In rev-vdW-DF2's tests of this slab with Cl, CO and an adatom, a finer k-mesh than the energies' moved an energy of adsorption by up to 0.007 eV (0.5%), a wider cell (where the site was the same) by 0.009 eV (0.7%), and more held layers by 0.07 eV (5.0%), where the percentages are of those energies' mean size. The film is taken to be this form of the crystal, though it may grow in another, or be amorphous.", "method": "Plane-wave PAW DFT in our DFT code. rev-vdW-DF2 made the structures and vibrations, from starts that learned potentials proposed, and r²SCAN+rVV10, optB88-vdW and RPBE are single points on those structures. optB88-vdW is close kin to rev-vdW-DF2, so their agreement shows little, and RPBE has no dispersion, so it binds large fragments too weakly. A star marks what is adsorbed. Each fragment is alone in its cell on a clean face, where a film that grows is crowded and rough. Energies are electronic, with no zero-point energy unless they say so. The slab is Ni48Si24, with its lowest 32 atoms held, in a cell of 1.05 nm² by 25 Å, with a dipole correction. Its k-mesh is 2×2 shifted for structures and 3×3 for energies, which are extrapolated from a Gaussian smearing of 0.2 eV. Each energy had a search for lower electronic states. rev-vdW-DF2's also tested for a magnet, and the other methods have spin only where it found one. Wavenumbers are with the slab held still, so by the reduced mass the stretch of a bond to one of its atoms is too low, by up to about half where that atom is much the lighter. Reactants and products are each at their lowest found, and apart, from runs that aren't among those timed here. Atoms count as bonded within 1.22 times the sum of their covalent radii plus 0.1 Å, and hollows of different stacking aren't told apart.", "search": "The learned potential PET-MAD began 18 scans and 40 guesses with the bonds half made, and refined the lowest, which it also tried at 24 other places. Another learned potential climbed from 32 copies of the lowest tops. DFT tried 3 of the lowest paths, and a lower one may exist. Moves between sites and conformers are taken to be faster than the step. One calculator jumped between all these structures, which is the likely cause of any warning on its trajectory's energy.", "known_errors": ["Against 15 barriers of small molecules on Ru, Rh, Ir and NiAl, derived from measurements (three are those of functionals that match molecular beams, one of them RPBE), the mean absolute error was 0.41 eV (46% of the mean size) in rev-vdW-DF2, 0.50 (55%) in r²SCAN+rVV10, 0.35 (39%) in optB88-vdW and 0.16 (18%) in RPBE. On average rev-vdW-DF2 put the 7 from the gas 0.56 eV (77%) too low, the 5 splittings on the surface 0.29 eV (31%) too low and the 3 recombinations 0.28 eV (22%) too high. In rev-vdW-DF2, 29 differences between them of over 0.2 eV (0.87 on average) were 58% off, and 86% had the right sign. So rev-vdW-DF2 missed our pass mark (0.2 eV and 25%, with differences under 50% off and 85% right in sign). RPBE met it. Trends between faces are barely tested. No measured case had a halogen, a precursor or a large ligand, or was on Mo or a silicide.", "A random 162 steps were searched again on PET-MAD alone, about three times as hard and from another seed. In rev-vdW-DF2 its top was over 0.1 eV lower (about 14% of a typical barrier) in 24, and that much higher in 11. Only 10 of the lower ones were converged saddles that lead to the products, and those were at most 0.5 eV lower.", "As a test of the program alone, VASP made r²SCAN+rVV10 single points on the same structures for 1099 steps of smaller fragments without spin. Its barriers differed from our DFT code's by a mean 0.004 eV (0.6% of their mean size), and by at most 0.03."], "outcome": "The top is a saddle that was converged on DFT's forces, with a negative curvature along its mode. DFT relaxations from its two sides gave the structures before and after it. Those could stop at 0.05 eV/Å, so either may be a shelf and no true minimum.", "top_above_the_reactants_eV": {"rev-vdW-DF2": 0.73, "r²SCAN+rVV10": 0.78, "optB88-vdW": 0.78, "RPBE": 0.71, "range": "0.07 eV, 9% of their mean size (0.05 eV without RPBE)"}, "reaction_energy_eV": {"rev-vdW-DF2": 0.37, "r²SCAN+rVV10": 0.3, "optB88-vdW": 0.49, "RPBE": 0.5, "range": "0.20 eV, 48% of their mean size (0.19 eV without RPBE)", "signs": "agree"}, "rates": {"about": "By transition-state theory, at kT/h over the highest in free energy of the top and the two sides, with no tunnelling, diffusion or count of equivalent paths. Where two fragments meet, a constant is per site, and is to be multiplied by both coverages. The adsorbate's atoms vibrate harmonically on a rigid slab, with imaginary modes and those under 50 cm⁻¹ raised to that, which understates the entropy of what is loosely bound.", "°C": [200, 300, 400], "forward": {"rev-vdW-DF2_zero_point_change_to_the_top_eV": -0.17, "rev-vdW-DF2_prefactor_over_the_top_at_300_°C_per_s": "4.0e+13", "log10_rate_constant_per_s": {"rev-vdW-DF2": [7.5, 8.6, 9.5], "r²SCAN+rVV10": [7.0, 8.2, 9.1], "optB88-vdW": [6.9, 8.2, 9.1], "RPBE": [7.7, 8.8, 9.6], "range": [0.8, 0.6, 0.5], "range_without_RPBE": [0.6, 0.4, 0.4]}}, "backward": {"rev-vdW-DF2_zero_point_change_to_the_top_eV": -0.02, "rev-vdW-DF2_prefactor_over_the_top_at_300_°C_per_s": "3.0e+13", "log10_rate_constant_per_s": {"rev-vdW-DF2": [9.8, 10.5, 11.0], "r²SCAN+rVV10": [8.6, 9.5, 10.1], "optB88-vdW": [10.5, 11.1, 11.5], "RPBE": [11.4, 11.9, 12.2], "range": [2.8, 2.4, 2.1], "range_without_RPBE": [1.9, 1.6, 1.4]}}}, "in_rev-vdW-DF2": {"apart": {"CH3NHCH*": "C to 1 Ni and 1 Si; N to 1 Ni", "CH3NHC*": "C to 3 Ni and 1 Si; N to 1 Ni", "H*": "H to 2 Ni"}, "along_the_path": {"before": {"eV_against_the_top_on_the_structures_mesh": -0.41, "parting_C1–H2_Å": 1.1, "bonded": "C to 2 Ni"}, "top": {"eV_against_the_top_on_the_structures_mesh": 0.0, "parting_C1–H2_Å": 1.65, "bonded": "C to 2 Ni; H to 1 Ni"}, "after": {"eV_against_the_top_on_the_structures_mesh": -0.17, "parting_C1–H2_Å": 2.46, "bonded": "C to 2 Ni; H to 1 Ni"}}, "at_the_top": {"bonds_to_the_slab_Å": {"C1–Ni(s)": [1.84, 1.88], "H2–Ni(s)": [1.5]}, "own_bonds_Å": {"C1–N3": 1.32, "N3–H4": 1.02, "N3–C5": 1.46, "C5–H6": 1.1, "C5–H7": 1.1, "C5–H8": 1.1}, "bader_charge_e": -0.15, "bader_charges_e": {"C1": 0.25, "H2": -0.09, "N3": -1.14, "H4": 0.39, "C5": 0.33, "H6": 0.02, "H7": 0.05, "H8": 0.04}, "work_function_eV": {"clean": 4.95, "with_it": 3.99}, "d_band_centre_of_the_bonded_atoms_when_clean_eV": -1.48, "largest_move_of_a_slab_atom_Å": 0.31, "wavenumbers_cm-1": "617i 46 100 135 170 263 317 364 465 580 636 992 1091 1129 1347 1396 1416 1434 1498 1902 2921 3001 3046 3394", "structure_Å": "C1 0.00 0.00 1.17; H2 -0.62 -1.46 1.64; N3 -0.14 0.63 2.32; H4 -0.80 0.26 3.01; C5 0.41 1.96 2.59; H6 0.36 2.15 3.67; H7 1.45 2.00 2.25; H8 -0.16 2.73 2.05; Ni(s) 0.96 0.44 -0.38; Ni(s) -0.70 -1.36 0.14"}}, "run_times": ["a search for a fragment's poses with the learned potential PET-MAD (80 atoms): 845 s on 16 vCPUs (Intel Xeon).", "a search for a step's saddles with the learned potential PET-MAD (80 atoms): 1,449 s on 16 vCPUs (AMD EPYC).", "rev-vdW-DF2 search for a saddle and its ends in our DFT code, with the learned potential PET-MAD choosing the steps (80 atoms): 658 s on 16 vCPUs (AMD EPYC).", "rev-vdW-DF2 relaxation of a slab in our DFT code (72 atoms): 23 s on 16 vCPUs (AMD EPYC).", "rev-vdW-DF2 single point on a slab in our DFT code, with a search for lower electronic states, 3 runs (72 to 80 atoms): 17 to 288 s each on 16 vCPUs (AMD EPYC).", "r²SCAN+rVV10 single point on a slab in our DFT code, with a search for lower electronic states, 2 runs (72 to 80 atoms): 100 to 666 s each on 16 vCPUs (AMD EPYC, Intel Xeon).", "optB88-vdW single point on a slab in our DFT code, with a search for lower electronic states, 2 runs (72 to 80 atoms): 37 to 70 s each on 16 vCPUs (AMD EPYC, Intel Xeon).", "RPBE single point on a slab in our DFT code, with a search for lower electronic states, 2 runs (72 to 80 atoms): 30 to 134 s each on 16 vCPUs (AMD EPYC, Intel Xeon).", "searches for saddles and their ends with a learned potential, and not DFT (80 atoms): 15 s on one shared H100.", "rev-vdW-DF2 force constants of an adsorbate by finite differences in our DFT code, 2 runs (80 atoms): 355 to 372 s each on 16 vCPUs (AMD EPYC)."]}